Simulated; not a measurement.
{"formula": "Li2Al2Si4O11(OH)2·H2O", "space_group": "P1", "property": "relaxed structure and formation energy", "method": {"name": "r²SCAN", "program": "dft", "known_error": "On oxides and halides in our tests, it missed measured formation enthalpies by 0.07 eV per atom and volumes by 1% on average. Its competing phases and elements may have used any of our builds. Put on one zero, their energies agreed within 0.13 meV per atom in nine of ten, but about one magnetic run in fifty ended in another state."}, "notes": ["The hull is built from a list of measured and predicted phases of these elements, in the same method. Most of those were relaxed by a learned potential and then loosely by DFT, which in a few left the potential's cell as it was.", "A label such as Li1 counts that element's sites, in the structure's order.", "The gap in r²SCAN is typically 20 to 30% too narrow, by our tests."], "caution": "Some of these results are doubtful; see the notes after them.", "structure": {"cell": {"a": 4.95, "b": 7.528, "c": 8.412, "alpha": 68.09, "beta": 87.69, "gamma": 88.19}, "sites": [["Li", "1a", 0, 0, 0], ["Li", "1a", 0.4866, 0.2975, 0.4026], ["Al", "1a", 0.4751, 0.2279, 0.0877], ["Al", "1a", 0.9841, 0.2756, 0.5978], ["H", "1a", 0.424, 0.6695, 0.2647], ["H", "1a", 0.5353, 0.5509, 0.1611], ["H", "1a", 0.8354, 0.5676, 0.4058], ["H", "1a", 0.9736, 0.6668, 1.0294], ["Si", "1a", 0.3435, 0.6703, 0.8506], ["Si", "1a", 0.4865, 0.0888, 0.7949], ["Si", "1a", 0.8544, 0.6856, 0.6176], ["Si", "1a", 0.9752, 0.1019, 0.328], ["O", "1a", 0.1178, 0.2273, 0.4229], ["O", "1a", 0.128, 0.7487, 0.9969], ["O", "1a", 0.1698, 0.1017, 0.1686], ["O", "1a", 0.1743, 0.169, 0.778], ["O", "1a", 0.0659, 0.6293, 0.7659], ["O", "1a", 0.4508, 0.4759, 0.0049], ["O", "1a", 0.5154, 0.8693, 0.8142], ["O", "1a", 0.5615, 0.5739, 0.2693], ["O", "1a", 0.6231, 0.1145, 0.9569], ["O", "1a", 0.6483, 0.2143, 0.6196], ["O", "1a", 0.6821, 0.1917, 0.2615], ["O", "1a", 0.5493, 0.6373, 0.681], ["O", "1a", 0.9206, 0.8885, 0.4676], ["O", "1a", 0.9456, 0.5361, 0.5088]], "relaxed_in": "r²SCAN", "before_relaxation": {"source": "a calculated one from the Materials Project", "space_group": "P1", "cell": {"a": 5.063, "b": 7.644, "c": 8.512, "alpha": 68.55, "beta": 87.73, "gamma": 87.08}, "sites": [["Li", "1a", 0, 0, 0], ["Li", "1a", 0.48, 0.3027, 0.4187], ["Al", "1a", 0.4777, 0.2475, 0.101], ["Al", "1a", 0.983, 0.2785, 0.6106], ["H", "1a", 0.4351, 0.6643, 0.3166], ["H", "1a", 0.534, 0.5724, 0.1819], ["H", "1a", 0.8468, 0.5734, 0.4146], ["H", "1a", 0.9689, 0.7017, 0.9406], ["Si", "1a", 0.4135, 0.6886, 0.8543], ["Si", "1a", 0.4926, 0.1079, 0.8087], ["Si", "1a", 0.9578, 0.6965, 0.618], ["Si", "1a", 0.9789, 0.1111, 0.3328], ["O", "1a", 0.1168, 0.2195, 0.4423], ["O", "1a", 0.124, 0.7685, 0.9467], ["O", "1a", 0.1715, 0.1277, 0.1695], ["O", "1a", 0.1791, 0.1802, 0.788], ["O", "1a", 0.2507, 0.6685, 0.6942], ["O", "1a", 0.4604, 0.4949, 0.025], ["O", "1a", 0.5501, 0.8884, 0.8401], ["O", "1a", 0.5666, 0.5767, 0.2977], ["O", "1a", 0.6258, 0.1386, 0.9678], ["O", "1a", 0.6483, 0.2312, 0.6337], ["O", "1a", 0.6824, 0.1988, 0.2769], ["O", "1a", 0.7257, 0.6356, 0.7559], ["O", "1a", 0.9349, 0.8904, 0.4536], ["O", "1a", 0.9728, 0.538, 0.5115]]}}, "values": {"formation_energy_eV_per_atom": -2.492, "energy_above_hull_meV_per_atom": 84, "cohesive_energy_eV_per_atom": 5.5, "band_gap_eV": 4.93, "gap_is_direct": true, "least_direct_gap_eV": 4.93, "density_g_per_cm3": 2.33, "volume_Å3_per_atom": 11.18, "magnetic_order": "none", "dimensions_of_bonding": 3, "is_polar": true, "nearest_neighbours_Å": {"H–O": 0.96, "Si–O": 1.59, "Al–O": 1.72, "Li–O": 1.88}, "neighbours": {"Li1": "4 O at 1.98 to 2.06 Å [LiO₄, with angles of 98 to 127°]", "Li2": "4 O (1 at 1.88, 2 at 1.90 and 1 at 2.00 Å) [LiO₄ tetrahedron, angles 99 to 116°]", "Al1 and Al2": "4 O at 1.72 to 1.83 Å [AlO₄ tetrahedron, angles 99 to 119°]", "H1 and H4": "1 O at 0.96 to 0.97 Å, facing 1 O at 2.61 to 2.73 Å (O–H···O 111 to 139°)", "H2": "1 O at 1.00 Å, facing 1 O at 1.68 Å (O–H···O 168°)", "H3": "1 O at 0.99 Å, facing 1 O at 1.80 Å (O–H···O 161°)", "Si1": "5 O at 1.64 to 1.84 Å", "Si2, Si3 and Si4": "4 O at 1.59 to 1.74 Å [SiO₄ tetrahedron, angles 99 to 119°]", "O1, O3, O4, O9, O10 and O11": "1 Si at 1.61 to 1.64 Å, 1 Al at 1.72 to 1.78 Å and 1 Li at 1.88 to 2.06 Å", "O2": "1 H at 0.96 Å, 1 Si at 1.84 Å and 1 Li at 1.98 Å", "O5 and O7": "2 Si at 1.59 to 1.67 Å (144 to 152° apart)", "O6": "1 Si at 1.64 Å and 1 Al at 1.73 Å (Si–O–Al 147°)", "O8": "2 H at 0.97 and 1.00 Å (103° apart) and 1 Li at 2.00 Å", "O12": "2 Si at 1.59 and 1.81 Å (133° apart)", "O13": "2 Si at 1.61 and 1.62 Å (175° apart)", "O14": "1 H at 0.99 Å, 1 Si at 1.74 Å and 1 Al at 1.83 Å (Si–O–Al 128°)"}, "shortest_distances_of_other_pairs_Å": {"Li–Si": 2.85, "Li–Al": 2.89, "Al–Si": 2.99, "Si–Si": 3.11}, "lowest_mixture_of_other_formulas": [{"formula": "LiAlSiO4", "space_group": "R3", "share_of_atoms": 0.538, "formation_energy_eV_per_atom": -3.042, "structure_is_from": "the Materials Project"}, {"formula": "H2O", "space_group": "Cmc2_1", "share_of_atoms": 0.231, "formation_energy_eV_per_atom": -1.045, "structure_is_from": "the Materials Project"}, {"formula": "SiO2", "space_group": "P3_221", "share_of_atoms": 0.231, "formation_energy_eV_per_atom": -3.021, "structure_is_from": "the Materials Project"}], "energy_above_that_mixture_meV_per_atom": 84}, "measured": ["Measured: density 2.28 g/cm³ (bikitaite, calculated from X-ray cell)."], "notes_on_the_results": {"notes": ["DFT reaches this structure both by itself and after a learned potential has taken the relaxation's first steps. No distortion of lower symmetry was looked for, except any that an order of spins or orbitals brings, so the crystal may be unstable against one.", "The crystal's relaxation moved far from the starting structure.", "Through its 4 O, Li1 shares corners with 3 Al and 4 Si. Through its 4 O, Li2 shares corners with 3 Al and 3 Si. Through its 4 O, each Al shares corners with 3 Li and 4 Si. Through its 5 O, Si1 shares corners with 1 Li, 1 Al and 3 Si (Si–O–Si 133 to 152°). Through their 4 O, Si2 and Si4 each share corners with 3 Li, 3 Al and 1 Si (Si–O–Si 144 to 175°). Through its 4 O, Si3 shares corners with 1 Al and 3 Si (Si–O–Si 133 to 175°).", "The formation energy is relative to bcc Li, fcc Al, H₂ molecules, diamond Si and O₂ molecules.", "Another structure of this formula, a measured one (COD 9005576) in space group P1 too but with its atoms arranged differently, lies 82 meV per atom below the crystal. That structure has a formation energy of −2.574 eV per atom and 11.3 Å³ per atom, and is listed with 26 atoms in its primitive cell. On its own mesh of k-points, that structure's gap is 5.7 eV in r²SCAN.", "No moments survive from a start with parallel spins.", "The band gap is direct, at Γ."]}, "run_times": {"relaxation_and_ground_state": ["The learned potential PET-MAD, first guess at the structure, which DFT may not use (26 atoms): 23 s on 4 vCPUs (Intel Xeon).", "r²SCAN single point, 3 runs (26 atoms): from 11 s (36 k-points, spin-polarised) to 21 s (144 k-points) on 16 vCPUs (AMD EPYC), summing to 45 s.", "r²SCAN relaxation, 2 runs (26 atoms): 12 s (36 k-points, 8 steps) and 16 s (24 k-points, 12 steps) on 16 vCPUs (AMD EPYC).", "r²SCAN single point with band energies, 2 runs (26 atoms, 36 k-points): 10 s (bands at 7 k-points) and 13 s (bands at 146 k-points) on 16 vCPUs (AMD EPYC).", "Together these used 27 vCPU-minutes."]}}